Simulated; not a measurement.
{"formula": "Cs3SnF7", "space_group": "P4/mbm", "property": "refractive index and optical absorption", "method": {"name": "r²SCAN by independent particles, moved to HSE06's gap, without excitons, local fields, phonons or spin–orbit coupling", "program": "dft", "known_error": "In our tests on 54 crystals with direct gaps over 1.2 eV, it missed the refractive index measured below the gap by 3% on average, while Abbe numbers were about a quarter too high, and absorption near the edge was often only half the measured."}, "notes": ["The onsets rest on HSE06's gap, which is too narrow in such halides, and leave out excitons, which lower a real edge and so take back part of that error. In our tests on five, that gap lay from 1.5 eV under the measured edge of absorption to 0.3 above it.", "The remaining notes are on the crystal's structure and ground state.", "The gap of a halide in r²SCAN is typically 25 to 35% too narrow, by our tests."], "structure": {"cell": {"a": 8.522, "c": 6.406}, "sites": [["Cs", "2a", 0, 0, 0], ["Cs", "4h", 0.1916, 0.6916, 0.5], ["Sn", "2d", 0, 0.5, 0], ["F", "2b", 0, 0, 0.5], ["F", "4g", 0.1636, 0.6636, 0], ["F", "8k", 0.3864, 0.8864, 0.2218]], "relaxed_in": "r²SCAN", "starting_structure": "a guess, made by putting other elements into another crystal's structure, and relaxing or resizing it with learned potentials"}, "values": {"refractive_index_at_long_wavelengths": 1.49, "electronic_permittivity": 2.21, "refractive_index_at_589_nm": 1.5, "birefringence_at_long_wavelengths": 0.004, "birefringence_at_589_nm": 0.004, "abbe_number": 83, "onset_of_direct_absorption_at_1_per_μm_eV": 8.42, "onset_above_band_gap_eV": 2.54, "onset_of_direct_absorption_at_10_per_μm_eV": 8.67, "direct_absorption_at_589_nm_per_μm": 0, "efficiency_of_an_ideal_solar_cell_0.5_μm_thick_by_direct_absorption_percent": 0.0}, "ground_state": {"method": "r²SCAN", "program": "dft", "energy_above_hull_meV_per_atom": 4, "magnetic_order": "none"}, "notes_on_the_results": {"notes": ["Every transition is moved up by 1.28 eV, which makes the least direct gap 5.88 eV, as in HSE06. That is also its band gap.", "The transition across r²SCAN's least direct gap, at Γ, is weak: its Kane energy 2|p|²/m is 0.08 eV, as a mean over polarisations (0.12 across c and 0.00 along c). That is summed over the 2 transitions within about 0.03 eV of the lowest. The first transition at that point whose mean Kane energy is 1 eV or more lies 2.54 eV higher.", "Direct absorption that is under 1 per μm, but can still matter in a thick piece, begins at the least direct gap of 5.88 eV.", "The polarisations' onsets lie close together: their spread, from where one reaches 1 per μm to where all do, is 0.05 eV.", "Up to 13 eV, the mean ε₂, smoothed by 0.1 eV, has peaks of 2.0 at 9.4 eV, 1.7 at 11.3 eV and 1.7 at 12.3 eV."]}, "run_times": {"this_property": ["HSE06 single point with band energies (22 atoms, 3×3×3 k-mesh, bands at 5 k-points): 59 s on 16 vCPUs (Intel Xeon).", "r²SCAN single point with independent-particle optics (22 atoms, 54 k-points, 178 bands, k·p interpolation between the k-points): 2.6 min on 4 vCPUs (Intel Xeon).", "r²SCAN single point with independent-particle optics (22 atoms, 54 k-points, 1 k-point for the optics, 52 empty bands): 48 s on 4 vCPUs (Intel Xeon).", "Together these used 29 vCPU-minutes."]}}